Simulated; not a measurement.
{"formula": "Ba3MgPu2O9", "space_group": "P-3m1", "property": "Bader charges", "method": {"name": "r²SCAN+U (U = 1 eV on Pu), with Bader's analysis of the density", "program": "our DFT code", "known_error": "In our tests on over 100 crystals, our DFT code's and VASP's mean charges of an element differed by 0.01 e in the median, and by about 0.3 e at most, in perchlorates, where our DFT code's match a calculation with all the electrons."}, "notes": ["Sites are numbered by element in the order of the structure's list, and are given only where an element's atoms differ by 0.05 e or more.", "A Bader charge is not an oxidation state: in a salt it's usually smaller, and in an alloy it also counts how the atoms share the space.", "Our own script averages the atoms' charges, and gives any maximum of the density on a bond between two like atoms of a non-metal or metalloid to those atoms.", "The values leave out spin–orbit coupling.", "The remaining notes are on the crystal's structure and ground state.", "r²SCAN+U can choose the wrong magnetic order, or give one to a crystal that really has none."], "caution": "The crystal's structure or ground state is in some doubt; see the notes after the results.", "structure": {"cell": {"a": 5.997, "c": 7.404}, "sites": [["Ba", "1a", 0, 0, 0], ["Ba", "2d", "1/3", "2/3", 0.3478], ["Mg", "1b", 0, 0, 0.5], ["Pu", "2d", "1/3", "2/3", 0.824], ["O", "3e", 0.5, 0, 0], ["O", "6i", 0.1672, 0.8328, 0.6658]], "relaxed_in": "r²SCAN+U (U = 1 eV on Pu)", "starting_structure": "a calculated one from the Alexandria database"}, "values": {"mean_charges_e": {"Ba": 1.59, "Mg": 1.76, "Pu": 2.54, "O": -1.29}, "charges_of_unlike_sites_e": {"O1": -1.24, "O2": -1.31}, "mean_basin_volumes_Å3": {"Ba": 23.2, "Mg": 4.8, "Pu": 14.1, "O": 14.2}}, "ground_state": {"method": "r²SCAN+U", "program": "our DFT code", "energy_above_hull_meV_per_atom": 0, "magnetic_order": "antiferromagnetic"}, "notes_on_the_results": {"notes": ["The remaining notes are on the crystal's structure and ground state.", "The ground state's moments on plutonium are the spins alone, without the orbital moments that spin–orbit coupling brings. The real moments on plutonium, and their order, may be quite different, or they may vanish.", "An order of the f orbitals shifts atoms by up to 0.09 Å, which is averaged out in the structure that is given."]}, "run_times": {"this_property": ["Our DFT code, r²SCAN+U single point with Bader charges (30 atoms, 144 k-points, spin-polarised): 72 s on 16 vCPUs (AMD EPYC)."]}}